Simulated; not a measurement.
{"formula": "Ba2Pd6InSi", "space_group": "R-3m", "property": "plasma frequency and Fermi velocity", "method": {"name": "r²SCAN", "program": "The DFT code and BoltzTraP2 26.3.1", "known_error": "In our tests on 28 metals, its plasma frequencies missed the measured ones by 13% in the median and were mostly too high, most of all in the magnets Fe and FeSn, at 1.7 and 2.6 times the measured."}, "notes": ["BoltzTraP2 interpolated the bands from 1909 irreducible k-points. The sums over the Fermi surface are at 300 K, without spin–orbit coupling. The plasma frequency is Drude's, unscreened. All electrons are taken to have one mean free path λ, which isn't calculated. Correlations that make electrons heavier are left out."], "structure": {"cell": {"a": 6.616, "c": 17.868}, "sites": [["Ba", "6c", 0, 0, 0.2832], ["Pd", "18h", 0.1394, 0.8606, 0.1201], ["In", "3a", 0, 0, 0], ["Si", "3b", 0, 0, 0.5]], "relaxed_in": "r²SCAN", "starting_structure": "a calculated one from the Alexandria database"}, "values": {"plasma_frequency_eV": 2.08, "rms_fermi_velocity_1e5_m_per_s": 1.99, "resistivity_times_mean_free_path_1e-16_ohm_m2": 31.2, "lowest_plasma_frequency_eV": 1.73, "highest_plasma_frequency_eV": 2.24, "resistivity_times_mean_free_path_along_best_axis_1e-16_ohm_m2": 28.7, "resistivity_times_mean_free_path_along_worst_axis_1e-16_ohm_m2": 37.9}, "ground_state": {"method": "r²SCAN", "program": "dft", "energy_above_hull_meV_per_atom": 30, "magnetic_order": "none"}, "notes_on_the_results": {"notes": ["The plasma frequency is 2.24 eV in the ab plane and 1.73 along c, with a root mean square of 2.08. On their own k-mesh, these sums have 0.95 states per eV and atom at the Fermi level.", "The resistivity times λ is 28.7 × 10⁻¹⁶ Ω m² in the ab plane and 37.9 along c, with a harmonic mean of 31.2."]}, "run_times": {"this_property": ["r²SCAN single point with band energies (10 atoms, 6×6×6 k-mesh, bands at 44 k-points): 21 s on 4 vCPUs (AMD EPYC).", "r²SCAN single point with band energies, 9 runs (10 atoms, 6×6×6 k-mesh): from 10 s (bands at 111 k-points) to 39 s (bands at 954 k-points) on 16 vCPUs (AMD EPYC), summing to 3.4 min.", "BoltzTraP2, band interpolation and Boltzmann transport, 5 runs (10 atoms, 5 bands): from 3 s (44 irreducible k-points) to 26 s (1,909 irreducible k-points) on 4 vCPUs (AMD EPYC), summing to 42 s.", "Together these used 58 vCPU-minutes."]}}